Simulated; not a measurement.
{"formula": "Pd13Ag3", "space_group": "Amm2", "property": "plasma frequency and Fermi velocity", "method": {"name": "r²SCAN", "program": "The DFT code and BoltzTraP2 26.3.1", "known_error": "In our tests on 28 metals, its plasma frequencies missed the measured ones by 13% in the median and were mostly too high, most of all in the magnets Fe and FeSn, at 1.7 and 2.6 times the measured."}, "notes": ["The sums over the Fermi surface are at 300 K, without spin–orbit coupling. The plasma frequency is Drude's, unscreened. All electrons are taken to have one mean free path λ, which isn't calculated. Correlations that make electrons heavier are left out.", "These are the figures of the magnetic order that is given, and can change much with that order."], "caution": "Some of these results are doubtful; see the notes after them.", "structure": {"cell": {"a": 7.871, "b": 7.919, "c": 7.876}, "sites": [["Pd", "2a", 0, 0, -0.0006], ["Pd", "2a", 0, 0, 0.4962], ["Pd", "2b", 0.5, 0, 0], ["Pd", "4c", 0.2495, 0, 0.2486], ["Pd", "4d", 0, 0.2462, 0.2486], ["Pd", "4e", 0.5, 0.246, 0.2484], ["Pd", "8f", 0.2484, 0.2476, 0.9983], ["Ag", "2b", 0.5, 0, 0.499], ["Ag", "4c", 0.249, 0, 0.7479]], "relaxed_in": "r²SCAN", "starting_structure": "a calculated one from the Alexandria database"}, "values": {"plasma_frequency_eV": 4.39, "rms_fermi_velocity_1e5_m_per_s": 3.07, "resistivity_times_mean_free_path_1e-16_ohm_m2": 10.6, "lowest_plasma_frequency_eV": 4.09, "highest_plasma_frequency_eV": 4.65, "resistivity_times_mean_free_path_along_best_axis_1e-16_ohm_m2": 9.8, "resistivity_times_mean_free_path_along_worst_axis_1e-16_ohm_m2": 11.2, "spin_polarisation_of_current_percent": 26}, "ground_state": {"method": "r²SCAN", "program": "dft", "energy_above_hull_meV_per_atom": 15, "magnetic_order": "ferromagnetic"}, "notes_on_the_results": {"notes": ["The plasma frequency is 4.65 eV along c, 4.40 along b and 4.09 along a, with a root mean square of 4.39.", "The resistivity times λ is 9.80 × 10⁻¹⁶ Ω m² along c, 11.0 along b and 11.2 along a, with a harmonic mean of 10.6.", "The mean plasma frequency is 3.48 eV for the majority spin and 2.67 eV for the minority spin, which add in squares. In these sums the two spins have 0.24 and 0.96 states per eV and atom, with root-mean-square velocities of 5.39 and 2.09 × 10⁵ m/s. With one relaxation time, the current's spin polarisation is 26%, in favour of the majority spin.", "A check of the slopes at some points suggests that the interpolation makes the plasma frequency about 4% too low.", "The remaining notes are on the crystal's structure and ground state.", "DFT often gives a metal weak moments that the real one lacks, so this one's may not be real."]}, "run_times": {"this_property": ["r²SCAN single point with band energies, 115 runs (16 atoms, 392 k-points, spin-polarised): from 52 s (bands at 154 k-points) to 4.6 min (bands at 235 k-points) on 16 vCPUs, summing to 5.1 h.", "BoltzTraP2, band interpolation and Boltzmann transport, 5 runs (16 atoms): from 13 s (42 bands, 62 irreducible k-points) to 85 s (44 bands, 2,592 irreducible k-points) on 4 vCPUs (Intel Xeon), summing to 3.3 min.", "BoltzTraP2, band interpolation and Boltzmann transport, 2 runs (16 atoms, 44 bands): 2.7 min (6,636 irreducible k-points) and 15 min (13,965 irreducible k-points) on 32 vCPUs (AMD EPYC).", "Together these used 91 vCPU-hours."]}}